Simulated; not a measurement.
{"formula": "Cd2GeBr6", "space_group": "P-31m", "property": "effective masses", "method": {"name": "r²SCAN+rVV10 without spin–orbit coupling or phonons, as the bare bands' conductivity masses, averaged over each edge's carriers at 300 K", "program": "The DFT code and BoltzTraP2 26.3.1", "known_error": "In our tests against HSE06 with spin–orbit coupling, r²SCAN's mean masses were 8% off for the electrons of 12 semiconductors and 13% off for the holes of nine, which were mostly too light."}, "notes": ["A carrier's mass is the harmonic mean over directions.", "The distance to the next band is the least at one k-point, among the states within 0.1 eV of the edge.", "The remaining notes are on the crystal's structure and ground state.", "The gap of a halide in r²SCAN+rVV10 is typically 25 to 35% too narrow, by our tests."], "values": {"electron_mass_mₑ": 0.42, "electron_masses_by_direction_mₑ": {"in the ab plane": 0.42, "along c": 0.43}, "electron_density_of_states_mass_mₑ": 0.41, "effective_density_of_conduction_states_at_300_K_per_cm3": 6.6e+18, "conduction_bottom_at": "Γ", "distance_to_the_next_conduction_band_eV": 0.67, "hole_mass_mₑ": 1.2, "hole_masses_by_direction_mₑ": {"in the ab plane": 1.4, "along c": 0.85}, "hole_density_of_states_mass_mₑ": 1.2, "effective_density_of_valence_states_at_300_K_per_cm3": 3.1e+19, "valence_top_at": "A", "distance_to_the_next_valence_band_eV": 1.03}, "structure": {"cell": {"a": 6.908, "c": 6.3}, "sites": [["Cd", "2c", "1/3", "2/3", 0], ["Ge", "1a", 0, 0, 0], ["Br", "6k", 0.3368, 0, 0.251]], "relaxed_in": "r²SCAN+rVV10", "starting_structure": "a calculated one from the Alexandria database"}, "ground_state": {"method": "r²SCAN+rVV10", "program": "dft", "energy_above_hull_meV_per_atom": 10, "magnetic_order": "none"}, "run_times": {"this_property": ["r²SCAN+rVV10 single point with band energies (9 atoms, 4×4×4 k-mesh, bands at 37 k-points): 14 s on 4 vCPUs (Intel Xeon).", "r²SCAN+rVV10 single point with band energies, 4 runs (9 atoms, 4×4×4 k-mesh): from 6 s (bands at 63 k-points) to 34 s (bands at 320 k-points) on 16 vCPUs (Intel Xeon), summing to 68 s.", "BoltzTraP2, band interpolation and Boltzmann transport (9 atoms, 2 bands, 221 irreducible k-points): 3 s on 4 vCPUs (Intel Xeon).", "Together these used 19 vCPU-minutes."]}}